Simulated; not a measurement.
{"formula": "Ca12Ni6Ga", "space_group": "Im-3", "property": "plasma frequency and Fermi velocity", "method": {"name": "r²SCAN", "program": "The DFT code and BoltzTraP2 26.3.1", "known_error": "In our tests on 28 metals, its plasma frequencies missed the measured ones by 13% in the median and were mostly too high, most of all in the magnets Fe and FeSn, at 1.7 and 2.6 times the measured."}, "notes": ["BoltzTraP2 interpolated the bands from 35 irreducible k-points. The sums over the Fermi surface are at 300 K, without spin–orbit coupling. The plasma frequency is Drude's, unscreened. All electrons are taken to have one mean free path λ, which isn't calculated. Correlations that make electrons heavier are left out.", "These are the figures of the magnetic order that is given, and can change much with that order.", "The remaining notes are on the crystal's structure and ground state.", "r²SCAN can give a metal moments that are too large, or that the real one lacks, and can choose the wrong order."], "values": {"plasma_frequency_eV": 2.27, "rms_fermi_velocity_1e5_m_per_s": 3.33, "resistivity_times_mean_free_path_1e-16_ohm_m2": 32.8, "spin_polarisation_of_current_percent": -42}, "structure": {"cell": {"a": 10.025}, "sites": [["Ca", "24g", 0, 0.184, 0.3043], ["Ni", "12e", 0.1115, 0, 0.5], ["Ga", "2a", 0, 0, 0]], "relaxed_in": "r²SCAN", "starting_structure": "a calculated one from the Alexandria database"}, "ground_state": {"method": "r²SCAN", "program": "dft", "energy_above_hull_meV_per_atom": 92, "magnetic_order": "ferromagnetic"}, "notes_on_the_results": {"notes": ["The mean plasma frequency is 1.23 eV for the majority spin and 1.91 eV for the minority spin, which add in squares. In these sums the two spins have 0.17 and 0.30 states per eV and atom, with root-mean-square velocities of 3.01 and 3.49 × 10⁵ m/s. With one relaxation time, the current's spin polarisation is 42%, in favour of the minority spin."]}, "run_times": {"this_property": ["r²SCAN single point with band energies, 3 runs (19 atoms, 6×6×6 k-mesh, spin-polarised): from 63 s (bands at 18 k-points) to 2.8 min (bands at 320 k-points) on 16 vCPUs (Intel Xeon), summing to 5.0 min.", "BoltzTraP2, band interpolation and Boltzmann transport, 2 runs (19 atoms, 17 bands): 4 s (18 irreducible k-points) and 4 s (35 irreducible k-points) on 4 vCPUs (Intel Xeon).", "Together these used 81 vCPU-minutes."]}}